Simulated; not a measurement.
{"series": "S on C's site in diamond, at each charge, as a scatterer of heat", "what_changes": "the charge", "about": "These values are gathered from the members' own records, and the series may have further members that aren't given here. A pair of members is compared in the methods that have both. The methods disagree on it if two put it in opposite orders, each by more than any stated margin, and it's otherwise too close to tell if one is within that margin. Signs are counted likewise. A percentage is null where the mean size is within the margin. Agreement between methods doesn't show that they're right.", "quantities": [{"quantity": "the thermal resistivity that 1e20 defects per cm³ add at 300 K, in m K/kW", "methods_and_checks": ["Each value is from VASP's force constants in that method, our T-matrix for one defect, and phono3py's Boltzmann equation, with our own sum over the three lowest branches. HSE06 and PBEsol take part of their force constants from r²SCAN, so the three aren't independent. Scattering by free carriers is left out, and for dopants that give them the measured added resistivity is typically four times r²SCAN's. For other impurities r²SCAN's is typically off by a factor of 1.6, either way. Both missed our pass mark of 1.5. Defects nearly always lower the conductivity, so the tally of signs says little here."], "members": [{"member": "a charge of +2", "r²SCAN": 0.675, "HSE06": 0.6, "PBEsol": 0.672}, {"member": "a charge of +1", "note": "It's rough in HSE06 and PBEsol, for a reason that its own record gives.", "r²SCAN": 1.37, "HSE06": 1.24, "PBEsol": 1.58}, {"member": "a charge of 0", "note": "It's rough in HSE06 and PBEsol, for a reason that its own record gives.", "r²SCAN": 1.87, "HSE06": 1.67, "PBEsol": 2.05}], "agreement": {"all methods": {"on_each_member's_sign": {"agree": 3, "disagree": 0}, "on_each_pair's_order": {"agree": 3, "disagree": 0}}, "HSE06 against r²SCAN": {"on_each_member's_sign": {"agree": 3, "disagree": 0}, "on_each_pair's_order": {"agree": 3, "disagree": 0}, "mean_difference": -0.135, "mean_absolute_difference_as_percent_of_the_mean_size": 10.3, "mean_absolute_difference_in_changes_between_members_as_percent_of_their_mean_size": 10.5}, "PBEsol against r²SCAN": {"on_each_member's_sign": {"agree": 3, "disagree": 0}, "on_each_pair's_order": {"agree": 3, "disagree": 0}, "mean_difference": 0.129, "mean_absolute_difference_as_percent_of_the_mean_size": 10.0, "mean_absolute_difference_in_changes_between_members_as_percent_of_their_mean_size": 17.8}}}, {"quantity": "the fall in the conductivity, as a mean over directions, at 300 K with 1e20 defects per cm³, in per cent", "methods_and_checks": ["Each value is from VASP's force constants in that method, our T-matrix for one defect, and phono3py's Boltzmann equation, with our own sum over the three lowest branches. HSE06 and PBEsol take part of their force constants from r²SCAN, so the three aren't independent. Scattering by free carriers is left out, and for dopants that give them the measured added resistivity is typically four times r²SCAN's. For other impurities r²SCAN's is typically off by a factor of 1.6, either way. Both missed our pass mark of 1.5. Defects nearly always lower the conductivity, so the tally of signs says little here."], "members": [{"member": "a charge of +2", "r²SCAN": 60.3, "HSE06": 60.1, "PBEsol": 59.9}, {"member": "a charge of +1", "note": "It's rough in HSE06 and PBEsol, for a reason that its own record gives.", "r²SCAN": 75.5, "HSE06": 75.7, "PBEsol": 77.8}, {"member": "a charge of 0", "note": "It's rough in HSE06 and PBEsol, for a reason that its own record gives.", "r²SCAN": 80.9, "HSE06": 80.7, "PBEsol": 82.0}], "agreement": {"margin": 1.0, "all methods": {"on_each_member's_sign": {"agree": 3, "disagree": 0}, "on_each_pair's_order": {"agree": 3, "disagree": 0}}, "HSE06 against r²SCAN": {"on_each_member's_sign": {"agree": 3, "disagree": 0}, "on_each_pair's_order": {"agree": 3, "disagree": 0}, "mean_difference": -0.0667, "mean_absolute_difference_as_percent_of_the_mean_size": 0.3, "mean_absolute_difference_in_changes_between_members_as_percent_of_their_mean_size": 1.9}, "PBEsol against r²SCAN": {"on_each_member's_sign": {"agree": 3, "disagree": 0}, "on_each_pair's_order": {"agree": 3, "disagree": 0}, "mean_difference": 1.0, "mean_absolute_difference_as_percent_of_the_mean_size": 1.8, "mean_absolute_difference_in_changes_between_members_as_percent_of_their_mean_size": 13.1}}}, {"quantity": "the guest's mean stiffness against being moved alone, as a change in per cent from that of the atom that it replaces", "methods_and_checks": ["Each value is from VASP's force constants in that method, our T-matrix for one defect, and phono3py's Boltzmann equation, with our own sum over the three lowest branches. HSE06 and PBEsol take part of their force constants from r²SCAN, so the three aren't independent. Scattering by free carriers is left out, and for dopants that give them the measured added resistivity is typically four times r²SCAN's. For other impurities r²SCAN's is typically off by a factor of 1.6, either way. Both missed our pass mark of 1.5."], "members": [{"member": "a charge of +2", "r²SCAN": 6.0, "HSE06": 5.0, "PBEsol": 4.0}, {"member": "a charge of +1", "note": "It's rough in HSE06 and PBEsol, for a reason that its own record gives.", "r²SCAN": -1.0, "HSE06": -3.0, "PBEsol": -6.0}, {"member": "a charge of 0", "note": "It's rough in HSE06 and PBEsol, for a reason that its own record gives.", "r²SCAN": -1.0, "HSE06": -2.0, "PBEsol": -6.0}], "agreement": {"margin": 2.0, "all methods": {"on_each_member's_sign": {"agree": 1, "disagree": 0, "too_close_to_tell": 2}, "on_each_pair's_order": {"agree": 2, "disagree": 0, "too_close_to_tell": 1}}, "HSE06 against r²SCAN": {"on_each_member's_sign": {"agree": 1, "disagree": 0, "too_close_to_tell": 2}, "on_each_pair's_order": {"agree": 2, "disagree": 0, "too_close_to_tell": 1}, "mean_difference": -1.33, "mean_absolute_difference_as_percent_of_the_mean_size": 50.0, "mean_absolute_difference_in_changes_between_members_as_percent_of_their_mean_size": 14.3}, "PBEsol against r²SCAN": {"on_each_member's_sign": {"agree": 1, "disagree": 0, "too_close_to_tell": 2}, "on_each_pair's_order": {"agree": 2, "disagree": 0, "too_close_to_tell": 1}, "mean_difference": -4.0, "mean_absolute_difference_as_percent_of_the_mean_size": 150.0, "mean_absolute_difference_in_changes_between_members_as_percent_of_their_mean_size": 42.9}}}]}